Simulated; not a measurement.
{"formula": "MnSc2O4", "space_group": "Fd-3m", "property": "refractive index and optical absorption", "method": {"name": "r²SCAN+U by independent particles, moved to HSE06's gap, without excitons, local fields, phonons or spin–orbit coupling", "program": "dft", "known_error": "We have no test on magnets, and in our tests on 54 other crystals with direct gaps over 1.2 eV, it missed the refractive index measured below the gap by 3% on average."}, "notes": ["In a magnet one shift for all transitions is crude, and those within an ion's own shell, which colour many such crystals, are missing.", "The onsets share the error of HSE06's gap. We have no test on such salts of divalent manganese, and in our tests on ten ionic halides without moments, to which it gave 4 to 6 eV, HSE06 was 1.1 to 2.6 eV narrower than the measured band gap.", "The remaining notes are on the crystal's structure and ground state.", "In our tests on oxides of divalent Mn or Ni, the gap in r²SCAN with a U was mostly too narrow, by up to 1.8 eV.", "r²SCAN+U can choose the wrong magnetic order, or give one to a crystal that really has none."], "structure": {"origin_choice": 2, "cell": {"a": 8.842}, "sites": [["Mn", "8a", 0.125, 0.125, 0.125], ["Sc", "16d", 0.5, 0.5, 0.5], ["O", "32e", 0.2614, 0.2614, 0.2614]], "relaxed_in": "r²SCAN+U (U = 1.7 eV on Mn)", "starting_structure": "a calculated one from the Open Quantum Materials Database"}, "values": {"refractive_index_at_long_wavelengths": 1.96, "electronic_permittivity": 3.82, "refractive_index_at_589_nm": 1.99, "abbe_number": 36, "onset_of_direct_absorption_at_1_per_μm_eV": 5.16, "onset_above_band_gap_eV": 0.55, "onset_of_direct_absorption_at_10_per_μm_eV": 5.86, "direct_absorption_at_589_nm_per_μm": 0, "efficiency_of_an_ideal_solar_cell_0.5_μm_thick_by_direct_absorption_percent": 0.0}, "ground_state": {"method": "r²SCAN+U", "program": "dft", "energy_above_hull_meV_per_atom": 0, "magnetic_order": "antiferromagnetic"}, "notes_on_the_results": {"notes": ["Every transition is moved up by 1.11 eV, which makes the least direct gap 4.61 eV, as in HSE06. That is also its band gap.", "The transition across r²SCAN+U's least direct gap, at Γ, is forbidden or nearly so: its Kane energy 2|p|²/m is under 0.01 eV. The first transition at that point whose mean Kane energy is 1 eV or more lies 0.55 eV higher.", "Direct absorption that is under 1 per μm, but can still matter in a thick piece, begins at the least direct gap of 4.61 eV.", "Up to 12 eV, the mean ε₂, smoothed, has peaks of 4.4 at 6.3 eV, 6.8 at 9.8 eV and 7.1 at 10.5 eV."]}, "run_times": {"this_property": ["HSE06 single point with band energies (14 atoms, 3×3×3 k-mesh, bands at 4 k-points, spin-polarised): 28 s on 16 vCPUs (AMD EPYC).", "r²SCAN+U single point with independent-particle optics, 2 runs (14 atoms, 6×6×6 k-mesh, spin-polarised): 32 s (1 k-point for the optics, 54 empty bands) and 5.1 min (70 empty bands) on 4 vCPUs (AMD EPYC).", "Together these used 30 vCPU-minutes."]}}